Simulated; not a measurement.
{"formula": "Cs2Pu3O6", "space_group": "C2/m", "property": "electric field gradients and quadrupole couplings", "method": {"name": "r²SCAN+U (U = 1 eV on Pu)", "program": "dft", "known_error": "In our tests on 74 crystals, none a known magnet or with a U, 83 quadrupole couplings lay typically 10% from the measured ones, but small ones can be far off, and in four salts with nearly degenerate d orbitals Fe's Mössbauer splittings were mostly 1.6 to 3 times too large."}, "notes": ["The gradients are for atoms at rest. Vzz is the tensor's principal value of largest size. A coupling is the size of eQVzz/h, for the isotope's tabulated quadrupole moment Q (Stone, IAEA, INDC(NDS)-0833, 2021). A site's number counts its element's sites in the structure's order.", "Spin–orbit coupling is left out, which can move the gradients at and beside Pu. In our tests it moved some heavy elements' by next to nothing, and Bi's in Bi₂Se₃ by over half.", "The gradients are those of the magnetic state, whose order, uneven filling of the orbitals or slight distortion can give a site a gradient or an asymmetry that the structure's symmetry forbids. Where it makes a site's atoms differ, the largest is given. An NQR line leaves out the hyperfine field of that order, which would split it.", "The remaining notes are on the crystal's structure and ground state.", "The ground state's two gaps alone don't show whether spin–orbit coupling has inverted the bands.", "r²SCAN+U can choose the wrong magnetic order, or give one to a crystal that really has none."], "caution": "Some of these results are doubtful; see the notes after them.", "values": {"sites": {"Cs": {"Vzz_1e21_V_per_m2": -16.6, "asymmetry": 0.02, "isotope": "133Cs", "quadrupole_coupling_size_MHz": 1.37, "highest_NQR_line_MHz": 0.294}, "Pu1": {"Vzz_1e21_V_per_m2": null}, "Pu2": {"Vzz_1e21_V_per_m2": null}, "O1": {"Vzz_1e21_V_per_m2": -0.23, "asymmetry": 0.48, "Vzz_axis": "at 72° to its shortest bond (to Pu)", "isotope": "17O", "quadrupole_coupling_size_MHz": 0.145, "highest_NQR_line_MHz": 0.042}, "O2": {"Vzz_1e21_V_per_m2": 0.69, "asymmetry": 0.96, "isotope": "17O", "quadrupole_coupling_size_MHz": 0.427, "highest_NQR_line_MHz": 0.114}}}, "structure": {"cell": {"a": 6.255, "b": 10.772, "c": 7.267, "beta": 106.61}, "sites": [["Cs", "4g", 0, 0.168, 0], ["Pu", "2c", 0, 0, 0.5], ["Pu", "4h", 0, 0.3342, 0.5], ["O", "4i", 0.2596, 0, 0.3431], ["O", "8j", 0.2104, 0.1658, 0.6554]], "relaxed_in": "r²SCAN+U (U = 1 eV on Pu)", "starting_structure": "a calculated one from the Alexandria database"}, "ground_state": {"method": "r²SCAN+U", "program": "dft", "energy_above_hull_meV_per_atom": 17, "magnetic_order": "ferromagnetic", "kind_of_order_is_decided_in_this_method": false}, "notes_on_the_results": {"notes": ["In 10²¹ V/m², Vzz comes out as +59.8 (asymmetry 0.06) at Pu1 and +56.5 (asymmetry 0.13) at Pu2. That isn't given as a value, since the f shell may be partly filled, and this calculation can't be relied on for which of its orbitals are filled.", "By Löwdin's projections, O1's p orbital along the axis of Vzz holds 1.63 electrons, and the two across it 1.61 each on average; O2's p orbital along the axis of Vzz holds 1.61 electrons, and the two across it 1.63 each on average. These counts move charge from anions to cations, so they compare only between sites with like neighbours, and to about 0.03 electron. In our tests an imbalance of under 0.2 electron followed the gradient poorly.", "Where the asymmetry is near 1, Vzz's sign and axis say little.", "The remaining notes are on the crystal's structure and ground state.", "The ground state's moments on plutonium are the spins alone, without the orbital moments that spin–orbit coupling brings. The real moments on plutonium, and their order, may be quite different, or they may vanish.", "The magnetic order is undecided, since the lowest states are too close to rank with confidence.", "An order of the f orbitals strains the crystal by up to 0.3% and shifts atoms by up to 0.01 Å, which is averaged out in the structure that is given.", "The electrons with a U may settle in several states, and this is the lowest that a search found in this cell."]}, "run_times": {"this_property": ["r²SCAN+U single point with electric field gradients (11 atoms, 6×6×6 k-mesh, spin-polarised): 93 s on 16 vCPUs (AMD EPYC).", "r²SCAN+U single point (11 atoms, 6×6×6 k-mesh, spin-polarised): 2.5 min on 16 vCPUs (Intel Xeon).", "Together these used 64 vCPU-minutes."]}}